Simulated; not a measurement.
{"property": "adsorption energy", "adsorbate": "aniline", "adsorbate_name": "aniline", "adsorbate_formula": "C6H7N", "surface": "bare Ir(111)", "series": ["Adsorption of ammonia and the primary amines, RNH2, on bare Ir(111), changing the group R", "Adsorption of substituted benzenes on bare Ir(111), changing the substituent", "Adsorption of aniline on the close-packed faces of bare metals, changing the metal"], "definition": "The energy of the slab with one adsorbate, less those of the relaxed clean slab and the free adsorbate, so that a negative one means binding. It has no zero-point, thermal or spin–orbit term.", "method": "Plane-wave PAW DFT, with a dipole correction and Gaussian smearing of 0.2 eV, extrapolated to none. r²SCAN+rVV10 relaxed the slabs at a cutoff of 570 eV with a shifted 2×2 mesh, and their energies are single points with a shifted 3×3 mesh. rev-vdW-DF2 and vdW-DF2 each relaxed the lowest structure and its references again, with no search of its own (so a looser form may be lower in it) and with the slab scaled to its own lattice, at 510 eV (570 for vdW-DF2). The free adsorbate is in a box, at Γ with 0.01 eV of smearing, relaxed from a conformer that the learned potential OrbMol chose. The DFT code's cutoffs are the middle of a smooth edge, and its single points have its search for lower electronic states. The slab's runs have no spin.", "slab": "The slab was cut from the bulk crystal, with 4 atomic layers. The lowest 2 are held at the bulk's places. Its cell has 64 Ir, and one adsorbate on one side, which is 0.98 per nm².", "search": "The learned potential PET-MAD with D3 and another learned potential proposed poses from 240 starts and 64 further moves. DFT took a few steps in 10 trials, and went on to relax 2. The search was for the whole molecule, and didn't look for its reactions, whose products may lie much lower. Starts were put in contact, so a barrier may lie between the gas and a structure here.", "known_errors": "Against 16 measured energies of NH₃ and small organic molecules on Cu, Ag, Au and Pt, r²SCAN+rVV10 failed our check. It missed them by 0.22 eV on average (31% of their mean), always binding too strongly, and changes between like cases by 0.22 eV (42%). The other methods' errors in the energies were 11% in rev-vdW-DF2, 34% in vdW-DF2 and 55% in RPBE (4 cases). Against the RPA on its own structures, on Cu, Ru, Mo and TiN, r²SCAN+rVV10 bound molecules more strongly by 0.42 eV on average (44%, in 38 cases), and atoms and radicals by 0.45 eV (12%, in 17). rev-vdW-DF2 did so by 21% and 13%. In 70 random cases, two searches that were at least as thorough as this one differed by over 0.05 eV in five (by up to 1.2 eV, or about 50%), and in a sixth only one of them found a minimum with the molecule whole. So a lower structure is missed in a few per cent or more. In 25 cases, 1.3 to 2 times the area moved the energy by 0.02 eV on average (1%), and 0.19 at most. On ten metallic faces two more held layers moved CO's and O's energies by 0.06 eV on average (2%), and by 0.13 at most. ", "adsorption_energy_eV": {"r²SCAN+rVV10": -2.9, "rev-vdW-DF2": -2.49}, "log10_of_the_desorption_rate_per_s": {"about": "Only an estimate, which takes the binding energy for the barrier. Its prefactor of 1e16 per second is assumed, and could be off by two or three powers of ten. Each 0.1 eV of error in the energy is about another, and r²SCAN+rVV10 mostly binds too strongly, so the true rate is probably higher, and may lie outside the range. A reaction may come first.", "150 °C": {"r²SCAN+rVV10": -19, "range_over_the_functionals": [-19, 11]}, "300 °C": {"r²SCAN+rVV10": -10, "range_over_the_functionals": [-10, 12]}}, "in_r²SCAN+rVV10": {"geometry": {"about": "A bond here is a distance within 0.4 Å of the sum of two covalent radii, or 0.3 Å with H.", "binding": "6 of its C are each bonded to 1 Ir of the surface; its N is bonded to 1 Ir of the surface.", "bonds_to_the_surface": {"adsorbate C (which had bonds to 2 C and 1 H) to surface Ir": {"ang": [2.15, 2.15, 2.18, 2.19, 2.19], "bond_index_ICOBI": [0.53, 0.42, 0.41, 0.54, 0.4]}, "adsorbate C (which had bonds to 2 C and 1 N) to surface Ir": {"ang": [2.18], "bond_index_ICOBI": [0.38]}, "adsorbate N (which had bonds to 1 C and 2 H) to surface Ir": {"ang": [2.2], "bond_index_ICOBI": [0.33]}}, "height_of_its_lowest_C_over_the_outermost_Ir_ang": 2.02, "its_most_changed_bonds_free_and_adsorbed_ang": {"C–C": [[1.386, 1.49], [1.386, 1.475], [1.39, 1.474], [1.399, 1.473]], "C–N": [[1.39, 1.454]], "N–H": [[1.007, 1.017], [1.007, 1.017]]}, "largest_move_in_the_slab_but_for_H_ang": {"Ir": 0.16}, "shortest_distance_to_its_periodic_images_ang": 5.48}, "parts_of_the_energy_eV": {"straining_the_slab": 0.46, "straining_the_adsorbate": 2.08, "between_its_periodic_images_without_the_slab": 0.02, "joining_the_two_in_those_shapes": -5.46}, "rVV10's_term_within_the_whole_eV": -0.9, "bader_charges_e": {"net_on_the_adsorbate's_atoms": -0.09, "at_its_closest_bonds_before_and_after": {"adsorbate C (which had bonds to 2 C and 1 N)": [0.42, 0.24], "adsorbate C (which had bonds to 2 C and 1 H)": [-0.02, -0.06], "adsorbate N (which had bonds to 1 C and 2 H)": [-1.15, -1.05], "surface Ir": [-0.07, 0.05]}}, "dipole_of_the_free_adsorbate_debye": 1.7, "work_function_clean_and_covered_eV": [5.63, 3.84], "d_band_centre_of_the_clean_site_from_the_fermi_level_eV": {"Ir": -2.32}, "other_relaxed_structures": [{"binding": "6 of its C are each bonded to 1 Ir of the surface.", "closest_bonds": ["adsorbate C (which had bonds to 2 C and 1 H) to surface Ir, 2.17 Å", "adsorbate C (which had bonds to 2 C and 1 H) to surface Ir, 2.18 Å"], "energy_from_the_same_zero_eV": -2.7}], "structure": {"about": "In Å, from the slab's nearest atom, with z along the outward normal.", "cell_ang": [[10.844, 0.0, 0.0], [-5.422, 9.391, 0.0], [0.0, 0.0, 28.0]], "adsorbate": ["N -2.46 0.63 2.10", "C -1.30 1.50 1.99", "C -0.03 0.75 2.01", "C 1.16 1.62 2.11", "C 1.08 3.05 2.14", "C -0.19 3.80 2.09", "C -1.39 2.93 2.09", "H -3.30 1.12 2.39", "H -2.29 -0.17 2.70", "H -0.02 -0.11 2.69", "H 2.07 1.16 2.47", "H 1.95 3.59 2.50", "H -0.24 4.65 2.78", "H -2.32 3.36 2.44"], "nearest_atoms_of_the_slab": ["Ir 0.00 0.00 0.00", "Ir -1.46 2.39 0.01", "Ir 1.40 2.37 0.07", "Ir -0.05 4.70 0.10", "Ir -2.77 0.00 0.01", "Ir 2.72 -0.02 -0.08", "Ir -2.79 4.75 -0.09", "Ir -4.16 2.39 -0.09", "Ir 2.70 4.74 -0.08", "Ir 4.06 2.37 -0.07", "Ir -5.47 0.01 -0.06", "Ir -1.38 -2.34 -0.06", "Ir 1.32 -2.33 -0.07", "Ir -1.38 7.05 -0.06"]}}, "as_the_other_functionals_relaxed_it": {"rev-vdW-DF2": {"lattice_longer_by_percent": 0.6, "bond_from_its_C_to_Ir_ang": 2.16}, "vdW-DF2": {"lattice_longer_by_percent": 4.0, "bond_from_its_C_to_Ir_ang": 2.24}}, "orbital_levels_from_the_vacuum_eV": {"about": "An empty level within 1.2 eV of the vacuum is left out.", "r²SCAN+rVV10": {"free_adsorbate": {"highest_filled": -5.13}}}, "runs_below": "They are those on the slab with its adsorbate, and any that ran out of memory. The references' had like inputs, and are left out with their warnings. The first steps were stopped after six on purpose, which the DFT code can call a failure.", "run_times": ["relaxations with a learned potential, and not DFT (78 atoms): 12 s on one shared H100.", "search for poses with the learned potential PET-MAD-S 1.6.0 and D3 (78 atoms): 1,058 s on 16 vCPUs (AMD EPYC).", "r²SCAN+rVV10 first steps from several poses in the DFT code, 3 runs (78 atoms): 400 to 1,019 s each on 8 vCPUs (AMD EPYC).", "r²SCAN+rVV10 single point, 2 runs (78 atoms): 375 to 863 s each on 8 vCPUs (AMD EPYC).", "rev-vdW-DF2 relaxation (78 atoms): 136 s on 8 vCPUs (AMD EPYC).", "rev-vdW-DF2 single point (78 atoms): 139 s on 8 vCPUs (AMD EPYC).", "vdW-DF2 relaxation (78 atoms): 224 s on 8 vCPUs (AMD EPYC).", "vdW-DF2 single point (78 atoms): 147 s on 8 vCPUs (AMD EPYC)."]}